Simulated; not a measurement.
{"formula": "C7H7NO6Zn", "space_group": "C2/c", "property": "band gap under pressure", "method": {"name": "r²SCAN+rVV10, from cells of slightly less and more volume with the shape and atoms relaxed, at 0 K", "program": "dft", "known_error": "In our tests of r²SCAN on nine mostly stiff crystals without moments, the gap's dE/d ln V was on average 1.0 eV from the measured one and its dE/dP 7 meV per GPa, though a soft crystal's error per GPa can be many times that."}, "notes": ["Its molecules, chains or layers are only weakly bound to one another, so the modulus, and any slope per GPa, is rough.", "The remaining notes are on the crystal's structure and ground state.", "The gap in r²SCAN+rVV10 is typically 20 to 30% too narrow, by our tests."], "values": {"gap_slope_with_pressure_meV_per_GPa": -170, "gap_slope_with_log_volume_eV": 3.99, "least_direct_gap_slope_with_log_volume_eV": 4.36, "hydrostatic_bulk_modulus_GPa": 23.4}, "structure": {"cell": {"a": 9.986, "b": 11.892, "c": 7.042, "beta": 106.44}, "sites": [["N", "4e", 0, 0.1577, 0.25], ["H", "4e", 0, 0.8327, 0.25], ["H", "8f", 0.0735, 0.4019, 0.6216], ["H", "8f", 0.1101, 0.2743, 0.6042], ["H", "8f", 0.1964, 0.1493, 0.2112], ["Zn", "4e", 0, 0.3428, 0.25], ["C", "4e", 0, 0.9238, 0.25], ["C", "8f", 0.1108, 0.0999, 0.2318], ["C", "8f", 0.1171, 0.017, 0.7371], ["C", "8f", 0.246, 0.0779, 0.7282], ["O", "8f", 0.0395, 0.3324, 0.548], ["O", "8f", 0.1424, 0.4773, 0.2527], ["O", "8f", 0.2413, 0.1823, 0.7034]], "relaxed_in": "r²SCAN+rVV10", "starting_structure": "a measured one from the Crystallography Open Database"}, "ground_state": {"method": "r²SCAN+rVV10", "program": "dft", "energy_above_hull_meV_per_atom": 139, "band_gap_eV": 3.4, "magnetic_order": "none"}, "notes_on_the_results": {"notes": ["With 2% less and more volume (steps of 0.02 in ln V), and the shape and atoms relaxed, the pressure changes by +0.51 and −0.42 GPa, which is a bulk modulus of 23.4 GPa. Each 1% of volume changes a by 0.10%, b by −0.01% and c by 0.88%, and the angles too.", "The r²SCAN+rVV10 gap changes by −82 meV when squeezed and by +78 meV when stretched, so dE/d ln V is 3.99 eV and dE/dP is −170.5 meV per GPa.", "The least direct gap changes by −90 meV when squeezed and by +85 meV when stretched, so its dE/d ln V is 4.36 eV and its dE/dP is −186.1 meV per GPa."]}, "run_times": {"this_property": ["r²SCAN+rVV10 relaxation in a fixed cell, 9 runs (44 atoms, 96 k-points): from 16 s (1 step) to 49 s (7 steps) on 16 vCPUs (AMD EPYC), summing to 4.7 min.", "r²SCAN+rVV10 single point with band energies, 3 runs (44 atoms, 24 k-points): from 12 s to 13 s (both of those: bands at 38 k-points) on 16 vCPUs (AMD EPYC), summing to 38 s.", "Together these used 85 vCPU-minutes."]}}